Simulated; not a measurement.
{"formula": "CaLa2Mg9", "space_group": "R-3m", "property": "electric field gradients and quadrupole couplings", "method": {"name": "r²SCAN", "program": "dft", "known_error": "In our tests on 74 crystals, 83 quadrupole couplings of various elements lay typically 10% from the measured ones, and within 25% four times in five, though small ones can be far off."}, "notes": ["The gradients are for atoms at rest. Vzz is the tensor's principal value of largest size. A coupling is the size of eQVzz/h, for the isotope's tabulated quadrupole moment Q (Stone, IAEA, INDC(NDS)-0833, 2021). A site's number counts its element's sites in the structure's order."], "caution": "Some of these results are doubtful; see the notes after them.", "structure": {"cell": {"a": 6.158, "c": 30.2}, "sites": [["Ca", "3a", 0, 0, 0], ["La", "6c", 0, 0, 0.147], ["Mg", "3b", 0, 0, 0.5], ["Mg", "6c", 0, 0, 0.3343], ["Mg", "18h", 0.1658, 0.8342, 0.2504]], "relaxed_in": "r²SCAN", "starting_structure": "a calculated one from the Alexandria database"}, "values": {"sites": {"Ca": {"Vzz_1e21_V_per_m2": 0.32, "asymmetry": 0.0, "isotope": "43Ca", "quadrupole_coupling_size_MHz": 0.313, "highest_NQR_line_MHz": 0.067}, "La": {"Vzz_1e21_V_per_m2": -5.62, "asymmetry": 0.0, "Vzz_axis": "along c", "isotope": "139La", "quadrupole_coupling_size_MHz": 28.0, "highest_NQR_line_MHz": 6.0}, "Mg1": {"Vzz_1e21_V_per_m2": 0.81, "asymmetry": 0.0, "isotope": "25Mg", "quadrupole_coupling_size_MHz": 3.89, "highest_NQR_line_MHz": 1.17}, "Mg2": {"Vzz_1e21_V_per_m2": -0.81, "asymmetry": 0.0, "isotope": "25Mg", "quadrupole_coupling_size_MHz": 3.89, "highest_NQR_line_MHz": 1.17}, "Mg3": {"Vzz_1e21_V_per_m2": -0.43, "asymmetry": 0.64, "isotope": "25Mg", "quadrupole_coupling_size_MHz": 2.05, "highest_NQR_line_MHz": 0.577}}}, "ground_state": {"method": "r²SCAN", "program": "dft", "energy_above_hull_meV_per_atom": 54, "magnetic_order": "none"}, "notes_on_the_results": {"notes": ["At Ca, Mg1, Mg2 and Mg3, a coarser mesh of k-points may change the gradient by up to a quarter, or by 0.04 × 10²¹ V/m² where it is small."]}, "run_times": {"this_property": ["r²SCAN single point with electric field gradients (12 atoms, 784 k-points): 13 s on 16 vCPUs (AMD EPYC).", "r²SCAN single point with electric field gradients (12 atoms, 256 k-points): 21 s on 4 vCPUs (AMD EPYC).", "Together these used 4.9 vCPU-minutes."]}}